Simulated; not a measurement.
{"formula": "Mg2GeSe4", "space_group": "Pnma", "property": "relaxed structure and ground state", "method": {"name": "optB86b-vdW", "program": "VASP 6.6.1", "in_general": "The crystal is relaxed with density functional theory in VASP, a plane-wave PAW code, using optB86b-vdW, a nonlocal van der Waals functional, with spin. DFT starts from a learned potential's guess (PET-MAD or PET-OMat) where that lies near the starting structure, and from the starting structure too where the guess goes far. A few collinear magnetic orders are tried wherever a moment survives, and the relaxation keeps the starting symmetry unless such an order lowers it. All this is at 0 K, for perfectly ordered crystals, without zero-point energy, spin–orbit coupling or a Hubbard U. VASP gives the energies, forces and stresses, and our own optimiser moves the atoms and the cell, with the stress corrected for the finite cutoff."}, "structure": {"cell": {"a": 13.495, "b": 7.849, "c": 6.356}, "sites": [["Mg", "4a", 0, 0, 0], ["Mg", "4c", 0.2309, 0.25, 0.4962], ["Ge", "4c", 0.4117, 0.25, 0.9107], ["Se", "4c", 0.0726, 0.25, 0.7502], ["Se", "4c", 0.4071, 0.25, 0.2814], ["Se", "8d", 0.169, 0.5136, 0.2429]], "relaxed_in": "optB86b-vdW", "starting_structure": "a calculated one from the Materials Project", "before_relaxation": {"space_group": "Pnma", "cell": {"a": 13.5, "b": 7.854, "c": 6.338}, "sites": [["Mg", "4a", 0, 0, 0], ["Mg", "4c", 0.2308, 0.25, 0.4973], ["Ge", "4c", 0.4114, 0.25, 0.9104], ["Se", "4c", 0.0708, 0.25, 0.7481], ["Se", "4c", 0.4071, 0.25, 0.2784], ["Se", "8d", 0.1681, 0.5156, 0.245]]}}, "values": {"volume_Å3_per_atom": 24.05, "density_g_per_cm3": 4.31, "formation_energy_eV_per_atom": -0.857, "band_gap_eV": 1.32, "least_direct_gap_eV": 1.47, "magnetic_order": "none"}, "notes_on_the_results": {"notes": ["Relaxed Mg₂GeSe₄: space group Pnma, 28 atoms in the primitive cell, 24.05 Å³ per atom, 4.31 g/cm³", "Neighbours: Mg1 has 6 Se (4 at 2.71 and 2 at 2.76 Å) [MgSe₆ octahedron, angles 83 to 97°]. Mg2 has 6 Se at 2.68 to 2.78 Å [MgSe₆ octahedron, angles 82 to 98°]. Ge has 4 Se (1 at 2.36 and 3 at 2.40 Å) [GeSe₄ tetrahedron, angles 101 to 117°]. Se1 has 1 Ge at 2.40 Å and 3 Mg (1 at 2.68 and 2 at 2.71 Å). Se2 has 1 Ge at 2.36 Å and 3 Mg (2 at 2.71 and 1 at 2.74 Å). Se3 has 1 Ge at 2.40 Å and 3 Mg (1 at 2.75, 1 at 2.76 and 1 at 2.78 Å). The shortest Mg–Ge distance is 3.48 Å and Mg–Mg 3.92 Å.", "Formation energy: −0.857 eV per atom, from hcp Mg (space group P6_3/mmc), Ge (space group Fd-3m) and trigonal Se (space group P3_121).", "Magnetism: no moments survive from a start with parallel spins.", "Band gap (optB86b-vdW): 1.32 eV, indirect, from Γ to a point near k = (0, 0, 0.33). The least direct gap is 1.47 eV, at a point near k = (0, 0, 0.31). Here k is in the reciprocal axes of the conventional cell."]}, "run_times": {"this_calculation": ["The learned potential PET-MAD, first guess at the structure, which DFT may not use (28 atoms): 11 s on 4 vCPUs (Intel Xeon).", "VASP, optB86b-vdW single point, 2 runs (28 atoms): 1.9 min (8 k-points, spin-polarised, light settings) and 2.4 min (36 k-points) on 32 vCPUs.", "The learned potential PET-OMat, finite-difference Hessian to precondition DFT's relaxation (28 atoms): 9 s on 4 vCPUs (AMD EPYC).", "VASP, optB86b-vdW relaxation (28 atoms, 8 k-points, 3 steps): 4.1 min on 32 vCPUs (AMD EPYC).", "VASP, optB86b-vdW single point with band energies (28 atoms, 18 k-points, bands at 60 k-points): 7.0 min on 32 vCPUs (AMD EPYC).", "Together these used 8.2 vCPU-hours."]}}